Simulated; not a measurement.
{"material": "Al0.67Sc0.33N with B on 12.5% of the cation sites, stress-free", "wanted": "its permittivity, stiffness and piezoelectric constants", "series": ["Wurtzites with 6 B on cation sites, in a cell of 48 formula units, stress-free: the host changes", "Al0.67Sc0.33N with n B on cation sites, in a cell of 48 formula units, stress-free: the number n changes", "Al0.67Sc0.33N with 6 X on cation sites, in a cell of 48 formula units, stress-free: the element X changes"], "method": "Plane-wave PAW DFT in our DFT code, at 0 K, in a neutral periodic cell of 48 formula units, Al26Sc16B6N48, with a smooth cutoff centred at 570 eV (510 in HSE06). Structures were searched with the learned potential PET-MAD, and relaxed on the forces of r²SCAN+rVV10. The cations are in one fixed quasi-random arrangement. The cell's a and c are relaxed, and it keeps its hexagonal shape. Values in r²SCAN, PBEsol, LDA and HSE06 are each relaxed again in that functional, on its own lattice. Gaps are between the last filled and the first empty level on four k-points that include Γ, after a search for lower electronic states. Optical permittivities and Born charges are by perturbation theory, on k-points that our DFT code refines. The ions' harmonic response, the stiffness and the Berry phases are by finite differences on the k-point (¼, ¼, ¼), and in HSE06 on those four points.", "definitions": "Permittivities are relative and at fixed strain, stiffnesses are at fixed field, and piezoelectric constants are the proper ones. All are those of one domain, with no part from moving walls, hopping defects or a change of phase. Axis 3 is c, from a cation to the anion that it bonds along c, and the tensors are averaged about it. d33f = e33/C33 and e31f = e31 − e33·C13/C33 are a clamped film's, kt² = e33²/(e33² + ε₀·ε33·C33), and the sound speed is the longitudinal one at open circuit. The effective polar frequency is that at which one vibration with all the Born charges' strength would give the ions' part of the permittivity. The shifts are means along axis 3, for a field or a strain along it, and linearity is tested only there. Coordinations are Hoppe's effective ones.", "known_errors": ["Mean errors of r²SCAN+rVV10 against measurements at room temperature, with marks that were set beforehand: undoped wurtzites' stiffness, 5% on 15 values (mark 10%); undoped wurtzites' piezoelectric constants, 17% on 6 values (mark 20%); undoped wurtzites' static permittivity, 8% on 5 values (mark 15%); AlScN's stiffness, 5% on 14 values (mark 10%) and 8% on 6 changes with doping (mark 50%); AlScN's piezoelectric constants e, 10% on 11 values (mark 20%) and 22% on 2 changes with doping (mark 50%); AlScN's piezoelectric constants d, 13% on 7 values (mark 30%); d33 in wurtzite alloys other than AlScN, 57% on 4 values (mark 30%), which misses; their gain in d33, 37% on 6 changes with doping (mark 50%); AlN alloys' coupling, 36% on 7 values (mark 30%) and 65% on 2 changes with doping (mark 50%), which misses; AlN alloys' sound speed, 6% on 5 values (mark 7%) and 20% on 3 changes with doping (mark 50%); AlN alloys' static permittivity, 19% on 8 values (mark 20%); wurtzites' optical permittivity, 12% on 11 values (mark 10%) and 37% on 5 changes with doping (mark 50%), which misses.", "For AlN and its alloys alone, the sizes were off by these amounts: static permittivity −35 to +15% (9 values); constants e −13 to +24% (14 values); constants d −22 to +28% (9 values); coupling −4 to +94% (7 values); stiffness −16 to +14% (19 values); optical permittivity −6 to −3% (3 values).", "Most alloys' measured values are films' or resonators', and laboratories differ by up to about half, so that error may not all be the method's. Strained films, GaN's piezoelectric constants and hosts other than AlN, GaN and ZnO weren't checked against measurements.", "Against denser k-meshes, in three alloys, the semilocal permittivities, stiffnesses and e33 moved by 0.2% at most, and the shears' e by under 2%.", "In 8 polar cells VASP, along our DFT code's patterns of shifts, differed on average by 12.6% in the ions' part of ε33, 1.2% in e33 and 0.3% in C33.", "In 12 nitride alloys, the standard deviation between two or three quasi-random arrangements was 0 to 8% in e33, 1 to 12% in d33f and 0 to 5% in ε33."], "phases": {"wurtzite": {"static_permittivity_33": {"r²SCAN+rVV10": 16.5, "r²SCAN": 16.46, "PBEsol": 18.17, "LDA": 17.91, "HSE06": 16.21}, "static_permittivity_11": {"r²SCAN+rVV10": 10.58, "r²SCAN": 10.62, "PBEsol": 11.26, "LDA": 11.08, "HSE06": 10.27}, "optical_permittivity_33": {"r²SCAN+rVV10": 5.34, "r²SCAN": 5.31, "PBEsol": 5.89, "LDA": 5.86, "HSE06": 5.02}, "optical_permittivity_11": {"r²SCAN+rVV10": 5.2, "r²SCAN": 5.18, "PBEsol": 5.69, "LDA": 5.67, "HSE06": 4.9}, "e33_C_per_m2": {"r²SCAN+rVV10": 2.37, "r²SCAN": 2.22, "PBEsol": 2.58, "LDA": 2.86, "HSE06": 2.32}, "e31_C_per_m2": {"r²SCAN+rVV10": -0.75, "r²SCAN": -0.72, "PBEsol": -0.77, "LDA": -0.81, "HSE06": -0.73}, "e15_C_per_m2": {"r²SCAN+rVV10": -0.24, "r²SCAN": -0.24, "PBEsol": -0.24, "LDA": -0.24, "HSE06": -0.23}, "d33_pm_per_V": {"r²SCAN+rVV10": 24.7, "r²SCAN": 22.1, "PBEsol": 34.3, "LDA": 39.1, "HSE06": 24.4}, "d31_pm_per_V": {"r²SCAN+rVV10": -8.6, "r²SCAN": -7.7, "PBEsol": -11.7, "LDA": -13.2, "HSE06": -8.4}, "d15_pm_per_V": {"r²SCAN+rVV10": -2.5, "r²SCAN": -2.4, "PBEsol": -2.6, "LDA": -2.4, "HSE06": -2.4}, "d33f_pm_per_V": {"r²SCAN+rVV10": 13.02, "r²SCAN": 11.97, "PBEsol": 16.34, "LDA": 17.79, "HSE06": 12.89}, "e31f_C_per_m2": {"r²SCAN+rVV10": -2.37, "r²SCAN": -2.17, "PBEsol": -2.76, "LDA": -3.12, "HSE06": -2.32}, "thickness_coupling_kt2_percent": {"r²SCAN+rVV10": 17.5, "r²SCAN": 15.4, "PBEsol": 20.8, "LDA": 24.3, "HSE06": 17.3}, "C33_GPa": {"r²SCAN+rVV10": 182, "r²SCAN": 185, "PBEsol": 158, "LDA": 161, "HSE06": 180}, "C11_GPa": {"r²SCAN+rVV10": 294, "r²SCAN": 293, "PBEsol": 277, "LDA": 290, "HSE06": 296}, "C12_GPa": {"r²SCAN+rVV10": 152, "r²SCAN": 147, "PBEsol": 147, "LDA": 158, "HSE06": 149}, "C13_GPa": {"r²SCAN+rVV10": 124, "r²SCAN": 121, "PBEsol": 122, "LDA": 130, "HSE06": 124}, "C44_GPa": {"r²SCAN+rVV10": 98, "r²SCAN": 97, "PBEsol": 92, "LDA": 98, "HSE06": 99}, "sound_speed_along_c_km_per_s": {"r²SCAN+rVV10": 8.11, "r²SCAN": 8.09, "PBEsol": 7.69, "LDA": 7.83, "HSE06": 8.06}, "gap_eV": {"r²SCAN+rVV10": 2.58, "r²SCAN": 2.59, "PBEsol": 2.19, "LDA": 2.14, "HSE06": 3.45}, "lattice_constants_A": {"r²SCAN+rVV10": [3.239, 4.891], "r²SCAN": [3.241, 4.913], "PBEsol": [3.245, 4.863], "LDA": [3.224, 4.799], "HSE06": [3.239, 4.896]}, "what_explains_them_in_r²SCAN+rVV10": {"c_over_a": 1.51, "mean_u": 0.4077, "least_and_most_buckling_of_a_column_A": [-0.13, 0.79], "volume_per_cation_site_A3": 22.22, "density_g_per_cm3": 3.36, "by_element": {"Al": {"coordination": 4.0, "bond_A": 1.899, "bader_charge_e": 2.49, "born_charge_11_33_e": [2.64, 2.77], "shift_against_N_pm_per_MV_per_cm": 0.34, "shift_against_N_pm_per_percent_of_strain": 1.06}, "Sc": {"coordination": 4.1, "bond_A": 2.096, "bader_charge_e": 1.89, "born_charge_11_33_e": [3.17, 3.38], "shift_against_N_pm_per_MV_per_cm": 0.71, "shift_against_N_pm_per_percent_of_strain": 1.94}, "B": {"coordination": 2.9, "bond_A": 1.501, "bader_charge_e": 2.25, "born_charge_11_33_e": [2.46, 2.14], "shift_against_N_pm_per_MV_per_cm": 0.24, "shift_against_N_pm_per_percent_of_strain": 0.29}, "N": {"coordination": 2.9, "bond_A": 1.796, "bader_charge_e": -2.26, "born_charge_11_33_e": [-2.8, -2.9]}}, "largest_shear_stress_that_the_held_shape_leaves_GPa": 2.4, "effective_polar_frequency_11_33_per_cm": [597, 426], "ions'_part_of_the_permittivity_33": {"linear": 11.17, "between fields of ±1 MV/cm": 11.14}, "with_the_ions_clamped": {"e33_C_per_m2": -0.41, "C33_GPa": 371}, "ions'_part_of_e33_C_per_m2": {"linear": 2.79, "between strains of ±0.5%": 2.79}}}}, "changes": {"from": "AlN with Sc on 33.3% of the cation sites, stress-free", "the wurtzite phase's static permittivity along c": {"r²SCAN+rVV10": 3.57, "r²SCAN": 3.57, "PBEsol": 4.26, "LDA": 4.15, "HSE06": 3.43, "methods_agree_on_the_sign": "yes"}, "the wurtzite phase's e33, in C/m²": {"r²SCAN+rVV10": -0.15, "r²SCAN": -0.19, "PBEsol": -0.11, "LDA": 0.01, "HSE06": -0.21, "methods_agree_on_the_sign": "too close to tell"}, "the wurtzite phase's d33 with its plane clamped, in pm/V": {"r²SCAN+rVV10": 0.96, "r²SCAN": 0.65, "PBEsol": 1.82, "LDA": 2.5, "HSE06": 0.72, "methods_agree_on_the_sign": "yes"}, "the wurtzite phase's thickness coupling kt², in %": {"r²SCAN+rVV10": -3.5, "r²SCAN": -3.9, "PBEsol": -3.2, "LDA": -2.1, "HSE06": -4.1, "methods_agree_on_the_sign": "yes"}, "the wurtzite phase's C33, in GPa": {"r²SCAN+rVV10": -27, "r²SCAN": -28, "PBEsol": -27, "LDA": -26, "HSE06": -28, "methods_agree_on_the_sign": "yes"}}, "r²SCAN+rVV10_structure_of_the_wurtzite_phase": {"cell_A": [[9.717, 0.0, 0.0], [0.0, 11.22, 0.0], [0.0, 0.0, 9.781]], "fractional_positions": {"Al": "0.0046 0.0109 0.9995; 0.1744 0.2448 0.0099; 0.0086 0.1682 0.2594; 0.0044 0.0191 0.5090; 0.9939 0.1847 0.7529; 0.1608 0.9279 0.2545; 0.9859 0.4912 0.5177; 0.0000 0.6684 0.7215; 0.1660 0.9270 0.7533; 0.3397 0.1677 0.2749; 0.5113 0.4086 0.2623; 0.5211 0.2469 0.5049; 0.3378 0.4996 0.0228; 0.5012 0.7429 0.0062; 0.5187 0.9174 0.2615; 0.5171 0.7443 0.5167; 0.5099 0.9070 0.7509; 0.8418 0.2442 0.0001; 0.6795 0.1628 0.2579; 0.6833 0.9987 0.5058; 0.8317 0.2569 0.5065; 0.6746 0.1625 0.7538; 0.8518 0.9240 0.2684; 0.6850 0.4917 0.5169; 0.6697 0.6498 0.7663; 0.8441 0.9196 0.7377", "Sc": "0.1518 0.4181 0.2235; 0.0062 0.4879 0.9310; 0.1544 0.7530 0.9992; 0.1353 0.7560 0.4821; 0.3428 0.0045 0.9947; 0.5075 0.2577 0.9990; 0.3464 0.9921 0.4903; 0.3236 0.1768 0.7132; 0.5030 0.4191 0.7460; 0.3384 0.6761 0.2522; 0.3264 0.4818 0.4756; 0.3184 0.6584 0.7373; 0.6805 0.9942 0.9962; 0.8339 0.4269 0.2309; 0.8352 0.7461 0.9885; 0.6929 0.6724 0.2622", "B": "0.1031 0.2821 0.5164; 0.1631 0.4178 0.6965; 0.9964 0.6838 0.2141; 0.7906 0.3871 0.7792; 0.6147 0.5227 0.0271; 0.8190 0.6987 0.5535", "N": "0.0034 0.0094 0.1950; 0.1760 0.2296 0.2016; 0.0080 0.1878 0.4583; 0.1304 0.3967 0.4444; 0.0072 0.0192 0.6996; 0.1334 0.2827 0.6670; 0.0088 0.1743 0.9436; 0.1820 0.4099 0.0017; 0.9868 0.5532 0.1976; 0.1358 0.7518 0.2262; 0.9551 0.6552 0.5174; 0.1527 0.9328 0.4438; 0.0440 0.4967 0.7083; 0.1555 0.7675 0.7002; 0.9978 0.6662 0.9141; 0.1618 0.9291 0.9474; 0.3445 0.9958 0.2231; 0.5095 0.2452 0.2136; 0.3563 0.1727 0.4679; 0.5264 0.4126 0.4588; 0.3424 0.9882 0.7074; 0.5197 0.2462 0.7017; 0.3297 0.1788 0.9314; 0.5089 0.4437 0.9635; 0.3461 0.4924 0.2305; 0.5190 0.7601 0.1990; 0.3414 0.6711 0.4688; 0.5322 0.9017 0.4541; 0.3044 0.4659 0.6909; 0.5121 0.7367 0.7079; 0.3356 0.6605 0.9734; 0.5100 0.8969 0.9418; 0.6803 0.9988 0.2098; 0.8444 0.2429 0.1934; 0.6807 0.1651 0.4522; 0.8330 0.4143 0.4448; 0.6735 0.9989 0.7027; 0.8242 0.2662 0.7027; 0.6814 0.1676 0.9443; 0.8252 0.3946 0.9221; 0.6478 0.5023 0.1745; 0.8713 0.7619 0.2012; 0.6885 0.6597 0.4806; 0.8501 0.9390 0.4560; 0.7044 0.4855 0.7089; 0.8180 0.7472 0.6999; 0.6519 0.6399 0.9617; 0.8584 0.9201 0.9310"}}, "run_times": ["one phase's search with PET-MAD, and its r²SCAN+rVV10 relaxations in our DFT code, 2 runs (96 atoms): 241 to 247 s each on 8 vCPUs (AMD EPYC).", "r²SCAN+rVV10 relaxations and responses to fields and strains, for 1 phase, in our DFT code (96 atoms): 917 s on 16 vCPUs (AMD EPYC).", "the phases relaxed again in r²SCAN, in our DFT code, with steps from PET-MAD (96 atoms): 54 s on 8 vCPUs (AMD EPYC).", "r²SCAN relaxations and responses to fields and strains, for 1 phase, in our DFT code (96 atoms): 427 s on 16 vCPUs (AMD EPYC).", "the phases relaxed again in PBEsol, in our DFT code, with steps from PET-MAD (96 atoms): 52 s on 8 vCPUs (AMD EPYC).", "PBEsol relaxations and responses to fields and strains, for 1 phase, in our DFT code (96 atoms): 393 s on 16 vCPUs (AMD EPYC).", "the phases relaxed again in LDA, in our DFT code, with steps from PET-MAD (96 atoms): 49 s on 8 vCPUs (AMD EPYC).", "LDA relaxations and responses to fields and strains, for 1 phase, in our DFT code (96 atoms): 454 s on 16 vCPUs (AMD EPYC).", "HSE06 relaxations and responses to fields and strains, for 1 phase, in our DFT code (96 atoms): 146 s on one H200."]}